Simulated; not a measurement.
{"formula": "SiSe2", "space_group": "P2_1/c", "property": "surface energy and band edges", "of": {"face": "(1 0 0)", "termination": "2 Se, with Si at 0.77 Å beneath it as cut"}, "method": {"name": "r²SCAN+rVV10 on a slab, with HSE06 for the band edges that are marked so", "program": "dft", "known_error": "In our tests on ten faces, ionisation energies were on average 0.4 eV off in HSE06 and 0.8 in r²SCAN, and up to 1.1 and 1.7 too low (MgO), and seven faces' affinities 0.3 and 0.4 eV off on average, and up to 0.9 and 1.2; the surface energy is untested."}, "notes": ["Layers, chains or molecules can stay where the learned potential left them, with forces under the limit, so the outer atoms' moves are unsure.", "The cut breaks no bond between nearest neighbours.", "The slab is bare and stoichiometric. A learned potential (PET-OMat) chose its cut and starting positions, from which r²SCAN+rVV10 relaxed it, with its middle held. A reconstruction may have been missed.", "The remaining notes are on the crystal's structure and ground state.", "The gap in r²SCAN+rVV10 is typically 20 to 30% too narrow, by our tests."], "structure": {"cell": {"a": 6.302, "b": 16.984, "c": 6.173, "beta": 100.23}, "sites": [["Si", "4e", 0.1231, 0.0644, 0.1221], ["Si", "4e", 0.3649, 0.1951, 0.3578], ["Se", "4e", 0.0084, 0.0488, 0.7524], ["Se", "4e", -0.0024, 0.6809, 0.2584], ["Se", "4e", 0.4929, 0.1918, 0.7288], ["Se", "4e", 0.4856, 0.0778, 0.2434]], "relaxed_in": "r²SCAN+rVV10", "starting_structure": "a calculated one from the Materials Cloud three-dimensional crystals database, as copied in the data set Massive Atomic Diversity", "slab": {"atoms": 72, "thickness_A": 18.6, "surface_cell": {"a": 6.17, "b": 16.98, "gamma": 90.0}}}, "values": {"surface_energy_J_per_m2": 0.14, "cleavage_energy_meV_per_A2": 17.1, "ionisation_energy_eV": 6.08, "electron_affinity_eV": 3.44, "ionisation_energy_hse06_eV": 6.44, "electron_affinity_hse06_eV": 3.19, "gap_at_face_eV": 2.64, "tensile_surface_stress_averaged_over_directions_N_per_m": 0.0, "outer_atoms_move_out_from_slab_middle_A": {"Se": -0.02}}, "ground_state": {"method": "r²SCAN+rVV10", "program": "dft", "energy_above_hull_meV_per_atom": 0, "magnetic_order": "none"}, "run_times": {"this_property": ["The learned potential PET-OMat, first guess at the structure, which DFT may not use (24 atoms): 25 s on 4 vCPUs (Intel Xeon).", "The learned potential PET-OMat, screening and relaxations of candidate slabs, 3 runs: from 2.7 min (at most 128 atoms, 1 face) to 6.3 min (at most 128 atoms, 14 faces) on 16 vCPUs, summing to 13 min.", "r²SCAN+rVV10 relaxation in a fixed cell, 4 runs (3 k-points, cell with vacuum): from 20 s (48 atoms, 6 steps) to 52 s (72 atoms, 7 steps) on 16 vCPUs (AMD EPYC), summing to 2.0 min.", "r²SCAN+rVV10 single point, 8 runs: from 11 s (24 atoms, 40 k-points) to 45 s (72 atoms, 8 k-points, cell with vacuum) on 16 vCPUs (AMD EPYC), summing to 3.4 min.", "r²SCAN+rVV10 single point with band energies, 2 runs (72 atoms, 8 k-points, cell with vacuum): 81 s (bands at 11 k-points) and 90 s (bands at 14 k-points) on 16 vCPUs (AMD EPYC).", "r²SCAN+rVV10 single point with band energies, 2 runs (24 atoms, bands at 1 k-point): 14 s (12 k-points) and 18 s (16 k-points) on 4 vCPUs (AMD EPYC).", "HSE06 single point with band energies (24 atoms, 16 k-points, bands at 2 k-points): 27 s on 32 vCPUs (AMD EPYC).", "HSE06 single point (48 atoms, 2 k-points, cell with vacuum): 47 min on 16 vCPUs (AMD EPYC).", "HSE06 single point (48 atoms, 2 k-points, cell with vacuum): 8.1 min on 32 vCPUs (AMD EPYC).", "Together these used 23 vCPU-hours.", "These runs were for 2 cuts of its faces together."]}}